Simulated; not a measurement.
{"formula": "BiMnIn2S6", "space_group": "P2_1/m", "property": "magnetic ground state among collinear orders", "method": {"name": "r²SCAN+rVV10", "program": "dft", "known_error": "On insulators without a U in our tests, it told rightly whether a magnet has a net moment or is an antiferromagnet in 124 of 135, missed measured ordered moments by 0.4 μB on average, and gave an order to 9 of 22 that really have none. Its competing phases and elements may have used any of our builds. Put on one zero, their energies agreed within 0.13 meV per atom in nine of ten, but about one magnetic run in fifty ended in another state."}, "notes": ["The moments are spins alone, and a site's is that within a sphere whose radius is about 0.4 of its atom's shortest bond.", "A label such as S3 counts that element's sites, in the structure's order.", "The values with spin–orbit coupling rest on a further run, with no atom moved and the spins started along c. All the others leave it out.", "Without a U, the gap in r²SCAN+rVV10 of a compound with moments on an open d shell can be several times too narrow."], "caution": "Some of these results are doubtful; see the notes after them.", "structure": {"cell": {"a": 11.212, "b": 3.866, "c": 12.37, "beta": 115.11}, "sites": [["Bi", "2e", 0.0992, 0.25, 0.3932], ["Mn", "2e", 0.608, 0.25, 0.8933], ["In", "2e", 0.2274, 0.25, 0.7696], ["In", "2e", 0.4603, 0.25, 0.3618], ["S", "2e", -0.0011, 0.25, 0.7709], ["S", "2e", 0.2973, 0.25, 0.1325], ["S", "2e", 0.4299, 0.25, 0.7087], ["S", "2e", 0.6534, 0.25, 0.5748], ["S", "2e", 0.6568, 0.25, 0.0903], ["S", "2e", 0.8666, 0.25, 0.4]], "relaxed_in": "r²SCAN+rVV10", "starting_structure": "a calculated one from the Open Quantum Materials Database"}, "values": {"magnetic_order": "antiferromagnetic", "kind_of_order_is_decided_in_this_method": true, "net_moment_μB_per_formula_unit": 0.0, "site_moments_μB": {"Mn": [3.45, -3.45], "S3": [0.06, -0.06], "S5": [0.04, -0.04]}, "with_spin_orbit": {"sizes_of_spin_moments_μB": {"Mn": 3.45}}, "without_it_on_the_same_k_points": {"sizes_of_spin_moments_μB": {"Mn": 3.45}}, "list_of_orders": [{"order": "the ground state's order (spins opposed in all of the Mn–Mn pairs at 3.86 Å, half at 4.87 Å, half at 7.97 Å and half at 9.22 Å)", "energy_meV_per_magnetic_atom": -39}, {"order": "spins opposed in none of the Mn–Mn pairs at 3.86 Å, all at 4.87 Å, none at 7.97 Å and none at 9.22 Å", "energy_meV_per_magnetic_atom": -4.2}, {"order": "spins opposed in none of the Mn–Mn pairs at 3.86 Å, all at 4.87 Å, all at 7.97 Å and none at 9.22 Å", "energy_meV_per_magnetic_atom": -2.1}, {"order": "spins opposed in none of the Mn–Mn pairs at 3.86 Å, all at 4.87 Å, none at 7.97 Å and all at 9.22 Å", "energy_meV_per_magnetic_atom": -1.9}, {"order": "parallel spins", "energy_meV_per_magnetic_atom": 0}]}, "ground_state": {"method": "r²SCAN+rVV10", "program": "dft", "energy_above_hull_meV_per_atom": 84}, "notes_on_the_results": {"notes": ["By their coarse meshes of k-points, the list's energies can be several meV off.", "The crystal's relaxation moved far from the starting structure.", "Spins are opposed in all of the Mn–Mn pairs at 3.87 Å and in half at 4.69 Å. The spins form alternating (012) layers, 3.2 Å apart.", "This is the lowest state found from nine collinear starts. The list's distances and energies, per Mn, are from rougher runs with fewer k-points, on the structure relaxed from parallel spins. With the two compared states relaxed and with the full k-points, this state lies 49 meV per Mn below parallel spins. The list leaves out further states, from −1.4 up. In the list, the states at −4.2, −2.1, −1.9 and 0 are metals.", "The ground state's band edges weren't searched for again with spin–orbit coupling, so its gap with that may be too wide."]}}